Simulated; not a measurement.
{"formula": "K2WO4", "space_group": "C2/m", "property": "relaxed structure and ground state", "method": {"name": "rev-vdW-DF2", "program": "VASP 6.6.1", "in_general": "The crystal is relaxed with density functional theory in VASP, a plane-wave PAW code, using rev-vdW-DF2, a nonlocal van der Waals functional, with spin. DFT starts from a learned potential's guess (PET-MAD or PET-OMat) where that lies near the starting structure, and from the starting structure too where the guess goes far. A few collinear magnetic orders are tried wherever a moment survives, and the relaxation keeps the starting symmetry unless such an order lowers it. All this is at 0 K, for perfectly ordered crystals, without zero-point energy, spin–orbit coupling or a Hubbard U. VASP gives the energies, forces and stresses, and our own optimiser moves the atoms and the cell, with the stress corrected for the finite cutoff."}, "values": {"volume_Å3_per_atom": 18.28, "density_g_per_cm3": 4.23, "formation_energy_eV_per_atom": -2.328, "band_gap_eV": 4.54, "least_direct_gap_eV": 4.75, "magnetic_order": "none"}, "structure": {"cell": {"a": 12.371, "b": 6.089, "c": 7.543, "beta": 115.7}, "sites": [["K", "4i", 0.0086, 0, 0.2344], ["K", "4i", 0.3449, 0, 0.2528], ["W", "4i", 0.3241, 0, 0.774], ["O", "4i", 0.166, 0, 0.6149], ["O", "4i", 0.4131, 0, 0.6388], ["O", "8j", 0.1425, 0.2601, 0.0739]], "relaxed_in": "rev-vdW-DF2", "starting_structure": "a measured one from the Crystallography Open Database", "before_relaxation": {"space_group": "C2/m", "cell": {"a": 12.39, "b": 6.105, "c": 7.56, "beta": 115.96}, "sites": [["K", "4i", 0.01, 0, 0.235], ["K", "4i", 0.346, 0, 0.259], ["W", "4i", 0.3245, 0, 0.7725], ["O", "4i", 0.164, 0, 0.623], ["O", "4i", 0.416, 0, 0.649], ["O", "8j", 0.141, 0.261, 0.074]]}}, "measured": ["Measured at an unlisted temperature: a = 12.390 Å, b = 6.105 Å, c = 7.560 Å and β = 115.96° (Koster et al., Acta Crystallographica B 25, 1704, 1969; COD 2107025). The relaxed volume is 0.4% smaller. In the measured cell, the relaxed fractional coordinates put every atom within 0.08 Å of its measured place."], "notes_on_the_results": {"notes": ["Relaxed K₂WO₄: space group C2/m, 14 atoms in the primitive cell, 18.28 Å³ per atom, 4.23 g/cm³", "Neighbours: K1 has 8 O at 2.68 to 3.21 Å. K2 has 8 O at 2.66 to 3.22 Å. W has 4 O (2 at 1.79 and 2 at 1.80 Å) [WO₄ tetrahedron]. O1 has 1 W at 1.80 Å and 4 K (1 at 2.68, 1 at 2.84 and 2 at 3.22 Å). O2 has 1 W at 1.80 Å and 4 K (1 at 2.66, 1 at 2.74 and 2 at 3.21 Å). O3 has 1 W at 1.79 Å and 4 K at 2.76 to 2.93 Å. The shortest K–K distance is 3.45 Å and K–W 3.51 Å.", "Formation energy: −2.328 eV per atom, from bcc K (space group Im-3m), bcc W (space group Im-3m) and O₂ molecules.", "Magnetism: no moments survive from a start with parallel spins.", "Band gap (rev-vdW-DF2): 4.54 eV, indirect, from the zone-boundary point k = (1, 0, −0.5) to Γ. The least direct gap is 4.75 eV, at Γ. Here k is in the reciprocal axes of the conventional cell."]}, "run_times": {"this_calculation": ["VASP, rev-vdW-DF2 single point, 2 runs (14 atoms): 72 s (72 k-points) and 1.9 min (3×3×3 k-mesh, spin-polarised, light settings) on 16 vCPUs (AMD EPYC).", "The learned potential PET-OMat, finite-difference Hessian to precondition DFT's relaxation (14 atoms): 12 s on 4 vCPUs (AMD EPYC).", "VASP, rev-vdW-DF2 relaxation (14 atoms, 3×3×3 k-mesh, 3 steps): 2.7 min on 16 vCPUs (Intel Xeon).", "VASP, rev-vdW-DF2 single point with band energies (14 atoms, 36 k-points, bands at 99 k-points): 2.6 min on 16 vCPUs (AMD EPYC).", "Together these used 2.3 vCPU-hours."]}}